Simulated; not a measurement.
{"series": "Core levels of the products of the adsorption of chlorinating gases on bare TiN(100)", "what_changes": "the gas", "about": "These values are gathered from the members' own records, and the series may have further members that aren't given here. A pair of members is compared in the methods that have both. The methods disagree on it if two put it in opposite orders, each by more than any stated margin, and it's otherwise too close to tell if one is within that margin. Signs are counted likewise. A percentage is null where the mean size is within the margin. Agreement between methods doesn't show that they're right.", "quantities": [{"quantity": "Cl 2p3/2 binding energy from the Fermi level, in eV", "methods_and_checks": ["Plane-wave PAW DFT in VASP 6.6.1, as the difference of total energies with and without a core hole, corrected on a surface for the hole's periodic images. Each functional takes the same structure, which r²SCAN+rVV10 in our DFT code relaxed, mostly from a learned potential's proposal. Each element's binding energies are tied to one measured line, so the functionals' agreement on their size shows little, and it's their changes between members that test them. The runs have a frozen core, and on our test molecules r²SCAN's 2p shifts of Al, Si, P and S were on average 6 to 7% larger than all-electron PySCF's, by up to 0.6 eV, and some metals' were off by as large a share or more. A small shift whose initial- and final-state parts nearly cancel can be off by a larger one. A member with unlike atoms of an element gives the sort that its note names. Unless the quantity names an element, that atom can be of another element from one member to the next, as the one that binds comes first. Outside metals each face has its own zero, its vacuum level, so a change of binding energy between faces includes that of their potentials, and spectra wouldn't show it as it stands. Members can differ in their site and coverage, and their own records have the known errors."], "members": [{"member": "HCl", "note": "2p3/2 of Cl, bonded to Ti of the surface; its sort is unchecked against measurements", "r²SCAN": 198.04, "RPBE": 198.03, "PBEsol": 197.99}, {"member": "Cl2", "note": "2p3/2 of Cl, bonded to Ti of the surface; its sort is unchecked against measurements", "r²SCAN": 198.0, "RPBE": 197.99, "PBEsol": 197.96}, {"member": "SOCl2", "note": "2p3/2 of Cl, bonded to Ti of the surface; its sort is unchecked against measurements", "r²SCAN": 197.82, "RPBE": 197.82, "PBEsol": 197.81}], "agreement": {"margin": 0.1, "all methods": {"on_each_member's_sign": {"agree": 3, "disagree": 0}, "on_each_pair's_order": {"agree": 2, "disagree": 0, "too_close_to_tell": 1}}, "RPBE against r²SCAN": {"on_each_member's_sign": {"agree": 3, "disagree": 0}, "on_each_pair's_order": {"agree": 2, "disagree": 0, "too_close_to_tell": 1}, "mean_difference": -0.00667, "mean_absolute_difference_as_percent_of_the_mean_size": 0.0, "mean_absolute_difference_in_changes_between_members_as_percent_of_their_mean_size": 4.5}, "PBEsol against r²SCAN": {"on_each_member's_sign": {"agree": 3, "disagree": 0}, "on_each_pair's_order": {"agree": 2, "disagree": 0, "too_close_to_tell": 1}, "mean_difference": -0.0333, "mean_absolute_difference_as_percent_of_the_mean_size": 0.0, "mean_absolute_difference_in_changes_between_members_as_percent_of_their_mean_size": 18.2}}}, {"quantity": "shift of the named atom's line from the free molecule's, in eV", "methods_and_checks": ["Plane-wave PAW DFT in VASP 6.6.1, as the difference of total energies with and without a core hole, corrected on a surface for the hole's periodic images. Each functional takes the same structure, which r²SCAN+rVV10 in our DFT code relaxed, mostly from a learned potential's proposal. Each element's binding energies are tied to one measured line, so the functionals' agreement on their size shows little, and it's their changes between members that test them. The runs have a frozen core, and on our test molecules r²SCAN's 2p shifts of Al, Si, P and S were on average 6 to 7% larger than all-electron PySCF's, by up to 0.6 eV, and some metals' were off by as large a share or more. A small shift whose initial- and final-state parts nearly cancel can be off by a larger one. A member with unlike atoms of an element gives the sort that its note names. Unless the quantity names an element, that atom can be of another element from one member to the next, as the one that binds comes first. Outside metals each face has its own zero, its vacuum level, so a change of binding energy between faces includes that of their potentials, and spectra wouldn't show it as it stands. Members can differ in their site and coverage, and their own records have the known errors."], "members": [{"member": "HCl", "note": "2p3/2 of Cl, bonded to Ti of the surface; counted from free HCl's Cl bonded to H; its sort is unchecked against measurements", "r²SCAN": -6.64, "RPBE": -6.73, "PBEsol": -6.5}, {"member": "Cl2", "note": "2p3/2 of Cl, bonded to Ti of the surface; counted from free Cl2's Cl bonded to Cl; its sort is unchecked against measurements", "r²SCAN": -7.21, "RPBE": -7.22, "PBEsol": -7.05}, {"member": "SOCl2", "note": "2p3/2 of Cl, bonded to Ti of the surface; counted from free SOCl2's Cl bonded to S; its sort is unchecked against measurements", "r²SCAN": -5.9, "RPBE": -5.88, "PBEsol": -5.71}], "agreement": {"margin": 0.1, "all methods": {"on_each_member's_sign": {"agree": 3, "disagree": 0}, "on_each_pair's_order": {"agree": 3, "disagree": 0}}, "RPBE against r²SCAN": {"on_each_member's_sign": {"agree": 3, "disagree": 0}, "on_each_pair's_order": {"agree": 3, "disagree": 0}, "mean_difference": -0.0267, "mean_absolute_difference_as_percent_of_the_mean_size": 0.6, "mean_absolute_difference_in_changes_between_members_as_percent_of_their_mean_size": 8.4}, "PBEsol against r²SCAN": {"on_each_member's_sign": {"agree": 3, "disagree": 0}, "on_each_pair's_order": {"agree": 3, "disagree": 0}, "mean_difference": 0.163, "mean_absolute_difference_as_percent_of_the_mean_size": 2.5, "mean_absolute_difference_in_changes_between_members_as_percent_of_their_mean_size": 3.8}}}, {"quantity": "shift from the substrate's own line, of a surface atom that the species has changed, in eV", "methods_and_checks": ["Plane-wave PAW DFT in VASP 6.6.1, as the difference of total energies with and without a core hole, corrected on a surface for the hole's periodic images. Each functional takes the same structure, which r²SCAN+rVV10 in our DFT code relaxed, mostly from a learned potential's proposal. Each element's binding energies are tied to one measured line, so the functionals' agreement on their size shows little, and it's their changes between members that test them. The runs have a frozen core, and on our test molecules r²SCAN's 2p shifts of Al, Si, P and S were on average 6 to 7% larger than all-electron PySCF's, by up to 0.6 eV, and some metals' were off by as large a share or more. A small shift whose initial- and final-state parts nearly cancel can be off by a larger one. A member with unlike atoms of an element gives the sort that its note names. Unless the quantity names an element, that atom can be of another element from one member to the next, as the one that binds comes first. Outside metals each face has its own zero, its vacuum level, so a change of binding energy between faces includes that of their potentials, and spectra wouldn't show it as it stands. Members can differ in their site and coverage, and their own records have the known errors."], "members": [{"member": "HCl", "note": "2p3/2 of surface Ti bonded to 5 N, and to Cl of the species; its sort is unchecked against measurements", "r²SCAN": 0.58, "RPBE": 0.49, "PBEsol": 0.48}, {"member": "Cl2", "note": "2p3/2 of surface Ti bonded to 5 N, and to Cl of the species; its sort is unchecked against measurements", "r²SCAN": 0.62, "RPBE": 0.52, "PBEsol": 0.51}, {"member": "SOCl2", "note": "2p3/2 of surface Ti bonded to 5 N, and to O of the species; its sort is unchecked against measurements", "r²SCAN": 0.65, "RPBE": 0.54, "PBEsol": 0.5}], "agreement": {"margin": 0.1, "all methods": {"on_each_member's_sign": {"agree": 3, "disagree": 0}, "on_each_pair's_order": {"agree": 0, "disagree": 0, "too_close_to_tell": 3}}, "RPBE against r²SCAN": {"on_each_member's_sign": {"agree": 3, "disagree": 0}, "on_each_pair's_order": {"agree": 0, "disagree": 0, "too_close_to_tell": 3}, "mean_difference": -0.1, "mean_absolute_difference_as_percent_of_the_mean_size": 16.2, "mean_absolute_difference_in_changes_between_members_as_percent_of_their_mean_size": null}, "PBEsol against r²SCAN": {"on_each_member's_sign": {"agree": 3, "disagree": 0}, "on_each_pair's_order": {"agree": 0, "disagree": 0, "too_close_to_tell": 3}, "mean_difference": -0.12, "mean_absolute_difference_as_percent_of_the_mean_size": 19.5, "mean_absolute_difference_in_changes_between_members_as_percent_of_their_mean_size": null}}}]}